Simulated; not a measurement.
{"formula": "LaGaTeO6", "space_group": "P-31c", "property": "Seebeck coefficient against doping and temperature", "of": {"carriers": "electrons"}, "method": {"name": "Boltzmann equation at a constant relaxation time, on HSE06's bands with spin–orbit coupling, as our own script fitted them to its levels and r²SCAN's", "program": "The DFT code and BoltzTraP2 26.3.1", "known_error": "In our only tests with gaps over 1 eV in r²SCAN, on three oxides and TiCoSb, whose gaps reach 2.2 eV, it fell short of all 14 measured coefficients, typically by a third. Our checks add no k-points between the lines that a note describes, so a value can occasionally be off by several times what they show, above all where many bands cross near an edge, as in a supercell."}, "notes": ["Each mass is that of one parabolic band with as many electrons and the same conductivity or Seebeck coefficient.", "The values without an axis are for grains of all orientations side by side.", "While one sign of carrier conducts, the coefficient depends on how the relaxation time changes with energy, and not on its length. The second set of values has scattering in proportion to the density of states, which in doped crystals missed measurements by more, nearly always falling short, and sometimes had the wrong sign.", "The highest power factor is sought among the dopings of 10¹⁷ to 10²¹ per cm³ that give the coefficient the carriers' own sign, and leave the Fermi level within 0.5 eV of the gap.", "Doping only moves the Fermi level in the static crystal's bands, which is crude at 10²¹ per cm³. Phonon drag and polarons are left out, and whether the crystal can be so doped or so heated isn't calculated.", "The remaining notes are on the crystal's structure and ground state.", "The gap in r²SCAN is typically 20 to 30% too narrow, by our tests."], "structure": {"cell": {"a": 5.154, "c": 10.475}, "sites": [["La", "2b", 0, 0, 0], ["Ga", "2c", "1/3", "2/3", 0.25], ["Te", "2d", "2/3", "1/3", 0.25], ["O", "12i", 0.0083, 0.3773, 0.646]], "relaxed_in": "r²SCAN", "starting_structure": "a calculated one from the Alexandria database"}, "values": {"net_doping_per_cm3": [1e+18, 1e+19, 1e+20, 1e+21], "seebeck_coefficient_microvolt_per_K": {"300 K": [-410, -220, -75, null], "600 K": [-504, -309, -135, -37], "900 K": [-562, -365, -181, -59]}, "seebeck_coefficient_with_scattering_by_density_of_states_microvolt_per_K": {"300 K": [-360, -173, -43, null], "600 K": [-449, -255, -88, 31], "900 K": [-502, -306, -124, 19]}, "seebeck_coefficient_by_axis_microvolt_per_K": {"a": {"300 K": [-410, -219, -75, null], "600 K": [-505, -310, -136, -34], "900 K": [-563, -366, -182, -54]}, "c": {"300 K": [-410, -220, -74, null], "600 K": [-503, -307, -131, null], "900 K": [-558, -362, -177, null]}}, "conductivity_over_relaxation_time_1e18_per_ohm_m_s": {"300 K": [0.051, 0.51, 4.6, null], "600 K": [0.047, 0.47, 4.4, 26], "900 K": [0.043, 0.43, 4.0, 23]}, "conductivity_over_relaxation_time_by_axis_1e18_per_ohm_m_s": {"a": {"300 K": [0.055, 0.54, 4.9, null], "600 K": [0.051, 0.5, 4.7, 29], "900 K": [0.046, 0.46, 4.4, 25]}, "c": {"300 K": [0.044, 0.43, 3.9, null], "600 K": [0.041, 0.4, 3.7, null], "900 K": [0.036, 0.36, 3.4, null]}}, "fermi_level_above_the_conduction_band_bottom_eV": {"300 K": [-0.06, 0.01, 0.14, null], "600 K": [-0.17, -0.05, 0.12, 0.47], "900 K": [-0.31, -0.13, 0.08, 0.43]}, "conductivity_mass_in_electron_masses": {"300 K": [0.55, 0.56, 0.62, null], "600 K": [0.59, 0.6, 0.64, 1.1], "900 K": [0.65, 0.66, 0.7, 1.2]}, "seebeck_mass_in_electron_masses": {"300 K": [0.52, 0.53, 0.56, null], "600 K": [0.54, 0.55, 0.57, 0.62], "900 K": [0.57, 0.57, 0.58, 0.67]}, "highest_power_factor_over_relaxation_time_1e10_W_per_m_K2_s": {"300 K": 2.9, "600 K": 8.0, "900 K": 14}, "doping_at_that_power_factor_per_cm3": {"300 K": 4e+19, "600 K": 1e+20, "900 K": 2e+20}, "seebeck_coefficient_at_that_power_factor_microvolt_per_K": {"300 K": -129, "600 K": -137, "900 K": -147}, "gap_of_these_bands_eV": 5.28}, "ground_state": {"method": "r²SCAN", "program": "dft", "energy_above_hull_meV_per_atom": 0, "magnetic_order": "none"}, "notes_on_the_results": {"notes": ["The bands are r²SCAN's, corrected by a fit to HSE06's own levels at 50 k-points. Near the edges the fit misses a point that is left out of it by about 9 meV, on average.", "The bands have a gap of 5.28 eV, against a gap of 4.17 eV in r²SCAN with spin–orbit coupling. HSE06 places f bands only roughly, so these results would be unreliable if the narrow f bands of La lay near a band edge, which this calculation doesn't tell.", "Within 0.3 eV of their bottom, the conduction bands have minima at Γ (one valley).", "The sums count the calculated bands' states within 1.2 eV of the band edges, with BoltzTraP2's limit on the Fermi function's argument (fd._FD_XMAX) set to 60. For the second set, our script finds the mean squared velocity at each energy in bins of 0.005 meV, on up to eight randomly shifted k-meshes.", "BoltzTraP2 interpolated the bands from 191 k-points that symmetry leaves distinct, and misses further points near the edges by about 1 meV. The crystal's lattice planes lie up to 10.5 Å apart, so each k-point near a band edge was put on a line of 16 across the zone, at right angles to those planes. As a check, the sums were repeated with lines of half as many, and with a Fourier series that is smoother from one line to the next, each time with other random shifts. That changes the given tables of Seebeck coefficients and conductivities by 5% or less, with a coefficient's size taken as at least 86 μV/K and at most 500. Any that it changes by over 5%, or doesn't give, is null, as is an axis's coefficient wherever its conductivity is. So is any mass or power factor that rests on one, or itself changes by over 10%, or whose best doping isn't settled.", "A Seebeck coefficient is also null where the Fermi level would lie over 0.5 eV beyond the gap, which wasn't calculated."]}, "run_times": {"this_property": ["r²SCAN+SOC single point with band energies, 4 runs (18 atoms, 48 k-points): from 9 s (bands at 4 k-points) to 29 s (bands at 68 k-points) on 16 vCPUs, summing to 66 s.", "Gaussian-process model of a hybrid's correction to the bands, 4 runs: 1 to 2 s each on 4 vCPUs (Intel Xeon), summing to 5 s.", "HSE06+SOC single point with band energies, 6 runs (18 atoms, 32 k-points, light settings): from 99 s (bands at 6 k-points) to 2.3 min (bands at 9 k-points) on 32 vCPUs (AMD EPYC), summing to 11 min.", "r²SCAN+SOC single point with band energies, 2 runs (18 atoms, 48 k-points): 64 s (bands at 71 k-points) and 66 s (bands at 70 k-points) on 16 vCPUs (Intel Xeon).", "BoltzTraP2, band interpolation and Boltzmann transport, 3 runs (18 atoms): from 23 s to 27 s (both of those: 17 bands, 191 irreducible k-points) on 4 vCPUs (AMD EPYC), summing to 77 s.", "BoltzTraP2, band interpolation and search for valleys (18 atoms, 17 bands, 56 irreducible k-points): 2 s on 4 vCPUs (AMD EPYC).", "Together these used 7.0 vCPU-hours."]}}